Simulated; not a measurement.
{"formula": "Ca2Mn(AsO4)2·2H2O", "space_group": "P2_1/c", "property": "band gap", "method": {"name": "HSE06, without phonons or spin–orbit coupling", "program": "dft", "known_error": "We have no test on such salts of divalent manganese, and in our tests on ten ionic halides without moments, to which it gave 4 to 6 eV, HSE06 was 1.1 to 2.6 eV narrower than the measured band gap."}, "notes": ["Whether the gap is direct is judged in the zone of the magnetic cell, which is twice as large as the crystal's primitive cell and folds its bands.", "Excitations within a partly filled d shell can absorb light far below this gap.", "The remaining notes are on the crystal's structure and ground state.", "r²SCAN+U can choose the wrong magnetic order, or give one to a crystal that really has none."], "structure": {"cell": {"a": 5.887, "b": 12.954, "c": 5.689, "beta": 108.2}, "sites": [["Ca", "4e", 0.4314, 0.1187, 0.7536], ["Mn", "2a", 0, 0, 0], ["H", "4e", 0.1067, 0.2111, 0.994], ["H", "4e", 0.3141, 0.1564, 0.1928], ["As", "4e", 0.2241, 0.622, 0.0746], ["O", "4e", 0.0492, 0.1731, 0.4988], ["O", "4e", 0.1963, 0.1435, 0.0283], ["O", "4e", 0.2461, 0.5357, 0.8563], ["O", "4e", 0.2905, 0.5559, 0.3468], ["O", "4e", 0.4446, 0.7075, 0.0801]], "relaxed_in": "r²SCAN+U (U = 1.7 eV on Mn)", "starting_structure": "a calculated one from the Materials Project"}, "values": {"band_gap_eV": 4.25, "gap_type": "direct", "least_direct_gap_eV": 4.25, "sizes_of_the_largest_moments_within_atomic_spheres_μB": {"Mn": 4.26}}, "ground_state": {"method": "r²SCAN+U", "program": "dft", "energy_above_hull_meV_per_atom": 0, "band_gap_eV": 3.16, "magnetic_order": "antiferromagnetic"}, "run_times": {"this_property": ["HSE06 single point with band energies (76 atoms, 8 k-points, bands at 5 k-points, spin-polarised): 5.0 min on 32 vCPUs (AMD EPYC)."]}}